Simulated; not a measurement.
{"formula": "BaLaPt2", "space_group": "R-3m", "property": "Bader charges", "method": {"name": "r²SCAN, with Bader's analysis of the density", "program": "our DFT code", "known_error": "In our tests on over 100 crystals, our DFT code's and VASP's mean charges of an element differed by 0.01 e in the median, and by about 0.3 e at most, in perchlorates, where our DFT code's match a calculation with all the electrons."}, "notes": ["A Bader charge is not an oxidation state: in a salt it's usually smaller, and in an alloy it also counts how the atoms share the space.", "Our own script averages the atoms' charges, and gives any maximum of the density on a bond between two like atoms of a non-metal or metalloid to those atoms.", "Electrons between the atoms, as in an electride, count as an atom's unless the density has a maximum there.", "The values leave out spin–orbit coupling."], "structure": {"cell": {"a": 4.343, "c": 21.751}, "sites": [["Ba", "3a", 0, 0, 0], ["La", "3b", 0, 0, 0.5], ["Pt", "6c", 0, 0, 0.2405]], "relaxed_in": "r²SCAN", "starting_structure": "a calculated one from the Alexandria database"}, "values": {"mean_charges_e": {"Ba": 1.24, "La": 1.6, "Pt": -1.42}, "mean_basin_volumes_Å3": {"Ba": 26.7, "La": 21.8, "Pt": 35.0}}, "ground_state": {"method": "r²SCAN", "program": "our DFT code", "energy_above_hull_meV_per_atom": 63, "magnetic_order": "none"}, "run_times": {"this_property": ["Our DFT code, r²SCAN single point with Bader charges (4 atoms, 2,025 k-points): 45 s on 4 vCPUs (Intel Xeon)."]}}